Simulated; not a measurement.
{"formula": "Tl2CdGeBr6", "space_group": "R3", "property": "effective masses", "method": {"name": "r²SCAN+rVV10 without spin–orbit coupling or phonons, as the bare bands' conductivity masses, averaged over each edge's carriers at 300 K", "program": "The DFT code and BoltzTraP2 26.3.1", "known_error": "In our tests against HSE06 with spin–orbit coupling, r²SCAN's mean masses were 8% off for the electrons of 12 semiconductors and 13% off for the holes of nine, which were mostly too light."}, "notes": ["A carrier's mass is the harmonic mean over directions.", "The distance to the next band is the least at one k-point, among the states within 0.1 eV of the edge.", "Spin–orbit coupling on its heavy atoms can change the masses markedly.", "Coordinates of k are in the reciprocal axes of the conventional cell.", "The remaining notes are on the crystal's structure and ground state.", "Without spin–orbit coupling, the gap in r²SCAN+rVV10 of a halide of Tl or Pb is typically about 10% too narrow."], "structure": {"cell": {"a": 7.702, "c": 18.269}, "sites": [["Tl", "3a", 0, 0, 0], ["Tl", "3a", 0, 0, 0.4978], ["Cd", "3a", 0, 0, 0.7359], ["Ge", "3a", 0, 0, 0.236], ["Br", "9b", 0.0938, 0.3364, 0.8156], ["Br", "9b", 0.095, 0.7573, 0.3157]], "relaxed_in": "r²SCAN+rVV10", "starting_structure": "a calculated one from the Alexandria database"}, "values": {"electron_mass_mₑ": 0.37, "electron_masses_by_direction_mₑ": {"in the ab plane": 0.38, "along c": 0.36}, "electron_density_of_states_mass_mₑ": 0.76, "effective_density_of_conduction_states_at_300_K_per_cm3": 1.7e+19, "conduction_bottom_at": "zone-boundary point k = (0.5, 0, 0.5)", "distance_to_the_next_conduction_band_eV": 1.76, "hole_mass_mₑ": 0.86, "hole_masses_by_direction_mₑ": {"in the ab plane": 0.83, "along c": 0.92}, "hole_density_of_states_mass_mₑ": 2.3, "effective_density_of_valence_states_at_300_K_per_cm3": 8.7e+19, "valence_top_at": "zone-boundary point k = (0, 0.5, 1)", "distance_to_the_next_valence_band_eV": 0.81}, "ground_state": {"method": "r²SCAN+rVV10", "program": "dft", "energy_above_hull_meV_per_atom": 53, "magnetic_order": "none"}, "run_times": {"this_property": ["r²SCAN+rVV10 single point with band energies (10 atoms, 3×3×3 k-mesh, bands at 30 k-points): 17 s on 4 vCPUs (Intel Xeon).", "r²SCAN+rVV10 single point with band energies, 5 runs (10 atoms, 3×3×3 k-mesh): from 8 s (bands at 264 k-points) to 23 s (bands at 211 k-points) on 16 vCPUs, summing to 72 s.", "BoltzTraP2, band interpolation and Boltzmann transport (10 atoms, 2 bands, 618 irreducible k-points): 17 s on 4 vCPUs (AMD EPYC).", "Together these used 21 vCPU-minutes."]}}